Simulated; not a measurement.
{"formula": "K4UTa3O12", "space_group": "Im-3m", "property": "orbital make-up of the electronic states", "method": {"name": "r²SCAN+U (U = 1 eV on uranium), with Löwdin's projections of the states", "program": "dft", "known_error": "We haven't tested it with a U on an f shell, and without a U another choice of orbitals often changes a share by 10 to 60% of itself, and typically moves a centre by 0.1 eV, or by 0.3 for an early metal's d and 0.7 for a metal's p."}, "notes": ["The DFT code projects the states on free atoms' orbitals, made orthogonal by Löwdin's method, and our own script averages over energy, so counts and shares are approximate.", "A shell's centre is the mean energy of the middle 80% of its filled states, over all its element's atoms, and its marks are the means around their 10% and 90% points. Its count includes its share of the bonds, so a formally empty shell has one too.", "What a shell has below the lowest energy that is counted, as in the 2s bands of N, O and F, is left out, so its count can be short.", "Energies are from the valence-band top, and states are counted down to −12 eV, or −17 for K 3p. A shell may have gaps between its marks, so its centre is a mean and needn't be a level. Weight in a distant band can pull a mark far out, and the centre too.", "The U lowers the filled states of the shell that it acts on and raises the empty ones, so these figures depend on its size.", "In reality the 5f states of U are much changed by spin–orbit coupling and by correlation, which are left out, so their figures are only a rough guide.", "The shares of the highest filled and the lowest empty state are means over any states that are degenerate with them. Those within 0.3 eV can differ, since a flatter band nearby can outweigh that state.", "The rest of the states lies in shells that aren't named, such as most elements' outer s, or in no orbital, as between the atoms. Most metals' empty p shells aren't projected on, so their neighbours' counts and shares take in part of that weight.", "The d shell of U is wide enough to take in part of the neighbours' states, so its weight in the filled states can be too high.", "These states are calculated without spin–orbit coupling, which would split Ta 5d.", "The remaining notes are on the crystal's structure and ground state.", "The ground state's moments on uranium are the spins alone, without the orbital moments that spin–orbit coupling brings. The real moments on uranium, and their order, may be quite different, or they may vanish.", "In our tests on UO₂, CeO₂ and CeF₃, the gap in r²SCAN+U was about 1 to 3 eV too narrow (against the measured gaps in Chen and Kaltsoyannis, J. Phys. Chem. C 126, 11426, 2022; Lukens et al., Chemical Science, 2023; and Itoh et al., Journal of Luminescence, 2009).", "With spin–orbit coupling a gap in r²SCAN+U is usually too narrow, so it needn't be nearer the real one than the gap without.", "r²SCAN+U can choose the wrong magnetic order, or give one to a crystal that really has none."], "caution": "The crystal's structure or ground state is in some doubt; see the notes after the results.", "structure": {"cell": {"a": 8.146}, "sites": [["K", "8c", 0.25, 0.25, 0.25], ["U", "2a", 0, 0, 0], ["Ta", "6b", 0, 0.5, 0.5], ["O", "12d", 0.25, 0, 0.5], ["O", "12e", 0.2605, 0, 0]], "relaxed_in": "r²SCAN+U (U = 1 eV on uranium)", "starting_structure": "a calculated one from the Alexandria database"}, "values": {"filled_shells": {"K 3p": {"electrons_per_atom": 6.0, "centre_eV": -12.25, "lower_mark_eV": -12.4, "upper_mark_eV": -12.2}, "U 6d": {"electrons_per_atom": 1.6, "centre_eV": -4.21, "lower_mark_eV": -5.9, "upper_mark_eV": -2.7}, "U 5f": {"electrons_per_atom": 2.6, "centre_eV": -1.76, "lower_mark_eV": -4.1, "upper_mark_eV": 0.0}, "Ta 5d": {"electrons_per_atom": 2.3, "centre_eV": -4.34, "lower_mark_eV": -5.8, "upper_mark_eV": -3.0}, "O 2p": {"electrons_per_atom": 4.9, "centre_eV": -3.04, "lower_mark_eV": -5.2, "upper_mark_eV": -1.4}}, "shares_within_0.3_eV_of_the_valence_band_top_percent": {"U 5f": 99}, "shares_within_0.3_eV_of_the_conduction_band_bottom_percent": {"Ta 5d": 62, "U 5f": 25, "U 6d": 7, "O 2p": 5, "the rest": 1}, "shares_of_the_highest_filled_state_percent": {"U 5f": 99, "the rest": 1}, "shares_of_the_lowest_empty_state_percent": {"Ta 5d": 83, "U 6d": 13, "O 2p": 3, "the rest": 1}}, "ground_state": {"method": "r²SCAN+U", "program": "dft", "energy_above_hull_meV_per_atom": 29, "magnetic_order": "antiferromagnetic"}, "notes_on_the_results": {"notes": ["The highest energy at which K 3p holds most of the states is −12.09 eV, and the next band begins 5.85 eV above that.", "The remaining notes are on the crystal's structure and ground state.", "The spins lie 7.1 Å or more apart and hardly couple, so they would be paramagnetic at all but the lowest temperatures.", "The electrons with a U may settle in several states, and this is the lowest that a search found in this cell.", "The ground state's band edges weren't searched for again with spin–orbit coupling, so its gap with that may be too wide."]}, "run_times": {"this_property": ["r²SCAN+U single point with density of states (40 atoms, 48 k-points, 405-point k-mesh for the density of states, spin-polarised): 58 s on 16 vCPUs (AMD EPYC)."]}}